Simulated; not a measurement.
{"formula": "Ra2AmWO6", "space_group": "Fm-3m", "property": "orbital make-up of the electronic states", "method": {"name": "r²SCAN+U (U = 3 eV on W), with Löwdin's projections of the states", "program": "our DFT code", "known_error": "In our tests on eleven compounds of Cr to Ni, VASP's U, which acts on other orbitals than our DFT code's, gave the d states 1 to 9 points more of the valence edge, in one made the lowest empty state another band's, and moved the d states' centre up by up to 0.4 eV and the anion's p down by up to 0.6 in the five where those were compared, while another choice of orbitals often changes a share by 10 to 60% of itself."}, "notes": ["Our DFT code projects the states on free atoms' orbitals, made orthogonal by Löwdin's method, and our own script averages over energy, so counts and shares are approximate.", "A shell's centre is the mean energy of the middle 80% of its filled states, over all its element's atoms, and its marks are the means around their 10% and 90% points. Its count includes its share of the bonds, so a formally empty shell has one too.", "What a shell has below the lowest energy that is counted, as in the 2s bands of N, O and F, is left out, so its count can be short.", "Energies are from the Fermi level, and states are counted down to −12 eV. A shell may have gaps between its marks, so its centre is a mean and needn't be a level. Weight in a distant band can pull a mark far out, and the centre too.", "The U lowers the filled states of the shell that it acts on and raises the empty ones, so these figures depend on its size.", "In reality the 5f states of Am are much changed by spin–orbit coupling and by correlation, which are left out, so their figures are only a rough guide.", "Densities of states are of both spins, and are converged to about 5%, except beside narrow peaks and in dips. Those at the Fermi level are averaged over about 0.1 eV, so beside a steep edge they take in its tail.", "The rest of the states lies in shells that aren't named, such as most elements' outer s, or in no orbital, as between the atoms. Most metals' empty p shells aren't projected on, so their neighbours' counts and shares take in part of that weight.", "The empty d shell of Ra is projected on for the shares, and not for the counts.", "The d shells of Ra and Am are wide enough to take in part of the neighbours' states, so their weight in the filled states and at the Fermi level can be too high.", "These states are calculated without spin–orbit coupling, which would split W 5d.", "The remaining notes are on the crystal's structure and ground state.", "Nearly all the compounds of Am and Ra from which the hull is built are copies of like elements' compounds, so a missing competing phase is likelier than usual.", "A partly filled 5f shell has several states in r²SCAN, and a calculation can end in one that is up to 0.1 eV per atom above the lowest, with another gap and another ranking of the magnetic orders. In our tests against measurement, r²SCAN bound trivalent americium too weakly, by about 0.8 eV for each Am atom, and tetravalent by 0.4. So it can make americium divalent where it really isn't.", "The ground state's moments on americium are the spins alone, without the orbital moments that spin–orbit coupling brings. In trivalent americium, the usual kind, the orbital moment cancels the spin, so americium may really have no moment.", "r²SCAN puts the filled 5f levels of americium too high and the empty ones too low, which can close a gap, and then makes its magnetic order unreliable.", "The magnetic orders were compared without spin–orbit coupling, which is strong on W, and can change which is lowest.", "r²SCAN+U can choose the wrong magnetic order, or give one to a crystal that really has none."], "caution": "The crystal's structure or ground state is in some doubt; see the notes after the results.", "structure": {"cell": {"a": 8.639}, "sites": [["Ra", "8c", 0.25, 0.25, 0.25], ["Am", "4a", 0, 0, 0], ["W", "4b", 0.5, 0.5, 0.5], ["O", "24e", 0.2732, 0, 0]], "relaxed_in": "r²SCAN+U (U = 3 eV on W)", "starting_structure": "a guess, made by putting other elements into another crystal's structure, with its cell estimated from like compounds, by learned potentials and a fit to DFT's volumes"}, "values": {"filled_shells": {"Am 6d": {"electrons_per_atom": 1.2, "centre_eV": -5.16, "lower_mark_eV": -7.2, "upper_mark_eV": -2.7}, "Am 5f": {"electrons_per_atom": 6.5, "centre_eV": -0.45, "lower_mark_eV": -2.0, "upper_mark_eV": -0.1}, "W 5d": {"electrons_per_atom": 3.1, "centre_eV": -6.17, "lower_mark_eV": -7.2, "upper_mark_eV": -1.5}, "O 2p": {"electrons_per_atom": 4.9, "centre_eV": -4.85, "lower_mark_eV": -6.9, "upper_mark_eV": -3.5}}, "states_at_the_fermi_level_per_eV_per_atom": 0.19, "mean_states_per_eV_per_atom_in_ranges_from_the_fermi_level": {"−1.5 to 0 eV": 0.47, "−0.3 to 0 eV": 0.82, "0 to 0.3 eV": 0.12, "0 to 1.5 eV": 0.28}, "shares_at_the_fermi_level_percent": {"Am 5f": 79, "O 2p": 10, "W 5d": 6, "Am 6d": 2, "Ra 6d": 1, "the rest": 2}, "states_at_the_fermi_level_per_eV_per_atom_of_its_element": {"Ra 6d": 0.013, "Am 6d": 0.036, "Am 5f": 1.53, "W 5d": 0.11, "O 2p": 0.032}}, "ground_state": {"method": "r²SCAN+U", "program": "our DFT code", "energy_above_hull_meV_per_atom": 2, "magnetic_order": "ferromagnetic", "kind_of_order_is_decided_in_this_method": false}, "notes_on_the_results": {"notes": ["Within 1.5 eV of the Fermi level the density of states, per eV and atom and averaged over about 0.1 eV, is highest (1.37) at −0.60 eV. It stays above half of that from −0.72 to −0.08 eV. Unaveraged, it is under 0.002, as in a gap or a very light band, from about −3.17 to −0.77 eV.", "The remaining notes are on the crystal's structure and ground state.", "The crystal's relaxation began in space group I4/m with 10 atoms in the primitive cell, and ended within 0.03 Å of the higher symmetry of space group Fm-3m.", "The lowest calculated mixture of competing phases rests on the fitted energy of W, with which that metal's compounds are usually off by 0.1 eV for each of its atoms, and seldom by over 0.3. Alloys and other metal-rich compounds of W are left out in r²SCAN+U, and one of them might lower the mixture.", "The magnetic order is undecided, since the lowest states are too close to rank with confidence.", "The electrons with a U may settle in several states, and this is the lowest that a search found in this cell.", "The crystal comes out as a metal with its U, which suits insulators: a U favours moments, and an order of charges or orbitals that would open a gap can be missed."]}, "run_times": {"this_property": ["Our DFT code, r²SCAN+U single point with density of states, 2 runs (10 atoms, 8×8×8 k-mesh, 15×15×15 k-mesh for the density of states, spin-polarised): 94 s to 1.8 min each on 16 vCPUs (Intel Xeon).", "Of these, the runs added for the analysis of the shells (methods run: r²SCAN+U) used 29 vCPU-minutes.", "Of these, the runs added for the analysis of the Fermi level (methods run: r²SCAN+U) used 25 vCPU-minutes.", "A calculation may also rest on runs that weren't added for it."]}}